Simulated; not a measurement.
{"material": "amorphous Hf₉₁Si₉ oxynitride with 22% N", "nominal_atomic_percent": {"Hf": 32.48, "N": 14.15, "O": 50.16, "Si": 3.21}, "how_its_cells_were_made": "The learned potential PET-MAD-S 1.6 cooled 6 melts of about 99 atoms (starting temperature 4300 to 4500 K) at 96 to 290 K/ps, with its pressure corrected to DFT's, to 45% of their starting temperature, and then to 300 K in a few ps. VASP, in r²SCAN+rVV10 without spin, then relaxed each glass's atoms and volume at 0 K. Springs kept the hot anions from pairing. So fast a quench leaves more disorder than a real glass has, and the composition may really crystallise or unmix.", "cell": "Number 6 of 6. One cell's values scatter about the glass's.", "atoms_in_the_cell": {"Hf": 32, "N": 14, "O": 49, "Si": 3}, "structure": {"method": "A learned potential's quench, last relaxed in r²SCAN+rVV10 by our DFT code.", "cubic_cell_side_angstrom": 10.592, "positions_angstrom": {"Hf": [[2.76, 3.28, 7.65], [8.64, 3.9, 5.05], [6.2, 9.73, 2.6], [5.58, 8.4, 6.75], [9.11, 9.81, 7.98], [10.11, 2.71, 7.57], [4.68, 0.66, 7.49], [9.62, 7.44, 10.42], [1.15, 1.12, 2.33], [6.32, 5.95, 3.96], [3.02, 9.3, 4.67], [9.94, 6.24, 2.88], [4.38, 4.47, 0.19], [8.62, 7.89, 5.49], [7.94, 4.37, 10.58], [3.63, 7.26, 9.2], [0.82, 4.21, 10.55], [1.89, 9.74, 8.04], [5.62, 2.91, 5.47], [0.48, 0.62, 5.48], [2.45, 6.74, 2.07], [3.89, 1.42, 3.32], [6.91, 2.44, 8.33], [4.0, 1.23, 0.08], [7.2, 0.11, 10.45], [9.45, 9.43, 2.65], [6.49, 7.0, 0.88], [1.75, 3.85, 4.46], [5.41, 5.05, 7.75], [6.55, 2.63, 2.19], [7.69, 0.46, 5.37], [0.64, 5.92, 7.53]], "N": [[6.11, 1.36, 3.92], [6.43, 1.36, 6.63], [2.31, 5.15, 6.09], [4.79, 2.99, 7.45], [0.22, 2.5, 1.1], [8.4, 5.92, 4.27], [2.17, 0.57, 4.22], [6.44, 4.89, 1.45], [3.64, 5.24, 8.74], [7.38, 9.36, 6.91], [0.97, 3.81, 8.55], [9.09, 1.96, 5.83], [9.6, 4.78, 1.26], [5.58, 0.89, 9.31]], "O": [[2.23, 2.79, 2.85], [2.44, 5.01, 0.8], [6.61, 7.25, 5.5], [10.38, 3.73, 3.73], [3.73, 2.88, 4.82], [6.63, 3.94, 4.0], [3.26, 2.88, 9.85], [2.32, 10.55, 9.98], [3.94, 9.21, 8.21], [6.14, 9.0, 0.58], [0.43, 8.97, 9.53], [1.95, 7.5, 8.06], [2.27, 8.26, 3.23], [7.43, 2.35, 0.32], [2.75, 1.11, 7.65], [7.12, 4.0, 6.66], [2.58, 8.16, 0.33], [0.52, 9.89, 1.37], [8.28, 0.86, 8.77], [9.96, 4.56, 6.46], [1.2, 2.58, 6.04], [7.89, 6.36, 10.07], [0.47, 7.18, 1.34], [7.75, 9.38, 3.98], [8.46, 2.72, 2.83], [8.72, 3.48, 8.85], [10.04, 8.01, 3.96], [8.47, 9.05, 9.76], [5.51, 7.06, 8.28], [5.66, 0.75, 1.37], [6.07, 7.58, 2.77], [9.76, 7.37, 7.1], [0.18, 0.56, 7.71], [4.41, 9.92, 3.32], [4.53, 6.56, 0.42], [5.03, 5.24, 5.67], [10.19, 0.49, 3.57], [0.06, 5.96, 9.51], [3.78, 5.85, 3.63], [8.62, 7.66, 1.65], [2.94, 0.59, 1.65], [6.13, 4.17, 9.43], [3.81, 7.53, 5.68], [1.23, 5.67, 3.35], [1.55, 9.5, 6.11], [4.52, 2.86, 1.53], [4.67, 9.98, 5.88], [9.51, 9.85, 5.85], [8.05, 10.5, 1.7]], "Si": [[3.57, 5.98, 5.28], [1.5, 9.37, 0.17], [9.81, 3.32, 2.17]]}}, "density": {"method": "The volume that VASP's r²SCAN+rVV10 gave after the learned potential's quench.", "known_error": "It was 4% from the measured density (root mean square) in 45 oxide glasses and dense films.", "g_per_cm3": 9.47}, "thermal_conductivity": {"method": "Calculated by the harmonic theory of Allen and Feldman, in r²SCAN+rVV10 without spin, by our plane-wave PAW DFT code. That relaxed the cell's atoms again at its volume, to 0.003 eV/Å, and found its force constants by perturbation theory, at 500 eV and Γ. They were interpolated to 4×4×4 wavevectors, with the long-ranged forces of the Born charges. A mode's diffusivity sums its couplings to the others by the heat flux, and we gave that sum's delta function a Gaussian's standard deviation of 1.2 meV, which is four spacings of the lower half of the modes. The modes have Bose–Einstein statistics, and the structure is frozen at every temperature. Anharmonicity, the long free paths of sound waves, any electrons' heat and a film's interfaces are left out.", "known_error": "It usually reads low, and it failed its check on films. For about 55 bulk oxide glasses at room temperature, it gave a median 0.8 of the measured value, and 0.65 to 1.1 for eight in ten. About a quarter of those were measured as diffusivities, which we multiplied by our own heat capacities. For 19 oxide and nitride films the median was 0.8 too, but that range was 0.5 to 1.6, and it predicted the changes between one laboratory's films no better than assuming none. In–Zn and In–Ga–Zn oxides read 0.45 to 0.75, and no oxide of Hf or Zr could be checked. Other temperatures are nearly unchecked, and the cold values can be much lower still, as Si₃N₄'s was at 100 K.", "at_300_k_w_per_m_k": 0.806, "along_x_y_and_z_at_300_k_w_per_m_k": [0.824, 0.795, 0.8], "by_temperature_w_per_m_k": {"100 K": 0.385, "150 K": 0.535, "200 K": 0.654, "250 K": 0.742, "300 K": 0.806, "400 K": 0.887, "500 K": 0.933, "600 K": 0.96}}, "dielectric_response": {"method": "Perturbation theory in r²SCAN+rVV10 by our DFT code, on a shifted 2×2×2 mesh, with the ions' part from the harmonic modes at Γ. One soft mode can dominate that part in a cell.", "known_error": "These weren't themselves checked against measurements. In 356 oxide cells both constants were a median 2% above those of a method in VASP, whose static constant erred by about 25% against measured oxides. That one was 1.6 to 1.8 times too high for five of nine films with much La or Zr, and only 0.4 to 0.6 of the four highest measured constants, those of Nb₂O₅, SrTa₂O₆, LaLuO₃ and a bismuth borate.", "electronic_dielectric_constant": 5.07, "static_dielectric_constant": 23.6, "mean_born_charges_e": {"Hf": 4.99, "N": -3.15, "O": -2.57, "Si": 3.42}}, "notes_on_the_results": {"remarks": ["1 of the 6 melts showed Bragg peaks at first, and ended amorphous only when cooled again, faster."]}, "run_times": ["r²SCAN+rVV10 relaxation, perturbation theory with a field and Allen–Feldman sums in our DFT code (98 atoms): 821 s on 16 vCPUs (AMD EPYC)."]}